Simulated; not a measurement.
{"formula": "KBC4N4", "space_group": "I4_1/a", "property": "Bader charges", "method": {"name": "r²SCAN, with Bader's analysis of the density", "program": "our DFT code", "known_error": "In our tests on over 100 crystals, our DFT code's and VASP's mean charges of an element differed by 0.01 e in the median, and by about 0.3 e at most, in perchlorates, where our DFT code's match a calculation with all the electrons."}, "notes": ["A Bader charge is not an oxidation state: in a salt it's usually smaller, and in an alloy it also counts how the atoms share the space.", "Our own script averages the atoms' charges, and gives any maximum of the density on a bond between two like atoms of a non-metal or metalloid to those atoms.", "The remaining notes are on the crystal's structure and ground state.", "The gap in r²SCAN is typically 20 to 30% too narrow, by our tests."], "values": {"mean_charges_e": {"K": 0.91, "B": 2.13, "C": 0.59, "N": -1.35}, "mean_basin_volumes_Å3": {"K": 21.6, "B": 1.9, "C": 11.5, "N": 22.7}}, "structure": {"origin_choice": 2, "cell": {"a": 6.992, "c": 14.18}, "sites": [["K", "4a", 0, 0.25, 0.125], ["B", "4b", 0, 0.25, 0.625], ["C", "16f", 0.1075, 0.0974, 0.6883], ["N", "16f", 0.1872, 0.4845, 0.2672]], "relaxed_in": "r²SCAN", "starting_structure": "a calculated one from the Materials Project"}, "ground_state": {"method": "r²SCAN", "program": "our DFT code", "energy_above_hull_meV_per_atom": 403, "magnetic_order": "none"}, "notes_on_the_results": {"notes": ["The basins leave out 8% of the cell, where the density is under 0.001 electrons per bohr³."]}, "run_times": {"this_property": ["Our DFT code, r²SCAN single point with Bader charges (20 atoms, 128 k-points): 68 s on 4 vCPUs (Intel Xeon)."]}}